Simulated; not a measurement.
{"title": "Dissociative adsorption, on bare Mo(110): HfCl₄ dissociates at its bond to Cl", "sort": "dissociative adsorption", "process": "Steps of this sort occur in chemical vapour and atomic layer deposition. These molecules and this surface are one of many combinations that were calculated for comparison, and need not be a working process.", "equation": "HfCl₄ → HfCl₃* + Cl*", "notation": "A star marks what is bound to the surface.", "surface": "bare Mo(110)", "molecules": ["HfCl₄, hafnium tetrachloride"], "series": [{"series": "on several surfaces: HfCl₄ dissociates at its bond to Cl", "what_changes": "the surface", "here": "bare Mo(110)"}, {"series": "on bare Mo(110): MCl₄ dissociates at its bond to Cl", "what_changes": "the central atom M", "here": "Hf"}, {"series": "on bare Mo(110): HfL₄ dissociates at its bond to L", "what_changes": "the ligand L", "here": "Cl"}], "method": {"slab": "The slab was cut from the bulk crystal, with 4 atomic layers. The lowest 2 are held at the bulk's places. The cell has r²SCAN+rVV10's own lattice constants. For this record DFT relaxed all but the 32 held atoms of the slab's 64 (Mo₆₄), in a periodic cell of 10.89 by 10.89 Å at 109° (1.12 nm²) that is 27.5 Å high.", "dft": "Plane-wave PAW DFT in our DFT code, with a cutoff of 510 eV (around which the plane waves fade out), a 3×3 mesh of k-points centred on Γ, Gaussian smearing of 0.2 eV and a dipole correction. Each gas is one molecule in a box, at the same cutoff. Structures were converged on r²SCAN+rVV10's own forces, to 0.03 eV/Å unless a doubt says otherwise, by our optimiser, in which a learned potential only chooses the next point. Each energy is then a single point with a search for lower electronic states, magnetic ones included. The values in rev-vdW-DF2 and RPBE are such single points on r²SCAN+rVV10's structures, and not those methods' own minima or saddles. RPBE has no dispersion term, so can put a state that dispersion binds, as it does a large adsorbed molecule, far too high.", "search": "Paths were searched with the potential PET-MAD (PET-MAD-S 1.6, learned from r²SCAN without spin), with D3(BJ) added. From 6 choices of reacting atoms it relaxed 204 poses with the bonds half made, tried to climb from 34 of them to saddles, and drove the bonds from 20 other starts, and found 38 paths, repeats included. The choices were of these sorts: over one Mo atom; with the molecule's Hf brought to a Mo atom bonded to ten Mo, and its Cl to a Mo atom bonded to ten Mo; with only the ligand brought to a Mo atom bonded to ten Mo. A second learned potential made 169 further searches for saddles and relaxed 200 poses of the adsorbed gas. 10 of the lowest paths were then tried in DFT. The record gives one that runs downhill from the gas if there is one, and otherwise the lowest, preferring those without side reactions. Each saddle has a negative curvature in DFT, and was followed down on both sides. A lower path, or another reaction altogether, may exist. Any barrier between the gas and the path's start wasn't searched for in DFT.", "zero_point_terms": "They are harmonic, from the vibrations of 7 atoms at and around the reacting bonds, with all the others held. Each is for r²SCAN+rVV10's own states, and needn't suit a method whose value is between others.", "warnings": "The optimiser's points go through the program's interface for dynamics, which can warn of a trajectory's energy whenever the search jumps to an unrelated structure. A real change of electronic state at a given structure shows against its single point, and is then listed as a doubt."}, "known_errors": ["This sort of step missed our check against measurements. Against 10 barriers from the gas to the dissociation of H₂, CH₄ and NH₃ on elemental metals, derived from experiments, r²SCAN+rVV10 was off by 0.34 eV on average (55% of their mean size), and too low in 9. Of 24 differences over 0.3 eV between those cases, r²SCAN+rVV10 had the right sign in 24, and was off by 0.26 eV (35%) on average. Most of the references are for a rigid face, where ours relaxes. That of H₂ on Ru is on the way in from the gas, where ours is a later saddle. No precursor was checked.", "In 97 random steps of this kind, searched with one potential, a second search with twice the tries found a path more than 0.1 eV lower, or one with no barrier, in 16, where barriers averaged 0.9 eV. Three slower ones hadn't ended, and neither search can find a mechanism that wasn't among its routes.", "On our structures, mostly of non-metals, VASP's single points repeated 133 of r²SCAN+rVV10's barriers to 0.008 eV on average (1% of their mean size), and 159 reaction energies to 0.012 eV (1%). A finer k-mesh moved such values by under 0.01 eV on average (under 1%), and by 0.17 eV at most.", "Energies are electronic ones, extrapolated to no smearing, with no zero-point, thermal or entropy terms and no spin–orbit coupling. They hold for this slab and coverage, and the slab's size wasn't varied for this case."], "reacting_bonds": {"site_and_mechanism": "with the molecule's Hf brought to a Mo atom bonded to ten Mo, and its Cl to a Mo atom bonded to ten Mo", "bonds_to_break": ["Hf65–Cl67"], "pairs_that_the_search_drew_together": ["Hf65–Mo52", "Cl67–Mo64"]}, "outcome": "One saddle was found on the path.", "values": [{"quantity": "barrier", "definition": "The energy of the saddle less that of the path's start.", "eV": {"r²SCAN+rVV10": 0.04, "rev-vdW-DF2": 0.03, "RPBE": 0.07}, "agreement": "The slab's 2 methods with dispersion span 0.01 eV.", "zero_point_term_to_add_eV": {"r²SCAN+rVV10": 0.0}}, {"quantity": "saddle's energy from the gas", "definition": "The energy of the saddle less that of the reactants apart. It's negative where the saddle lies below the gas's level.", "eV": {"r²SCAN+rVV10": -3.18, "rev-vdW-DF2": -2.84, "RPBE": -0.92}, "agreement": "The slab's 2 methods with dispersion agree on the sign, and span 0.34 eV, or 11% of r²SCAN+rVV10's value. RPBE, without dispersion, has the same sign as r²SCAN+rVV10.", "zero_point_term_to_add_eV": {"r²SCAN+rVV10": 0.01}}, {"quantity": "reverse barrier", "definition": "The energy of the saddle less that of the path's end.", "eV": {"r²SCAN+rVV10": 0.0, "rev-vdW-DF2": 0.0, "RPBE": -0.01}, "agreement": "The slab's 2 methods with dispersion span 0.00 eV.", "zero_point_term_to_add_eV": {"r²SCAN+rVV10": 0.0}}, {"quantity": "adsorption energy", "definition": "The energy of the path's start less that of the reactants apart. It's negative where the gas binds, before it reacts. Only places near the reacting sites were searched.", "eV": {"r²SCAN+rVV10": -3.23, "rev-vdW-DF2": -2.88, "RPBE": -0.99}, "agreement": "The slab's 2 methods with dispersion agree on the sign, and span 0.35 eV, or 11% of r²SCAN+rVV10's value. RPBE, without dispersion, has the same sign as r²SCAN+rVV10.", "zero_point_term_to_add_eV": {"r²SCAN+rVV10": 0.02}}, {"quantity": "reaction energy", "definition": "The energy of the path's end less that of the reactants apart. It's negative where the step releases energy. The product is the minimum in which this path ends, and may not be the lowest.", "eV": {"r²SCAN+rVV10": -3.18, "rev-vdW-DF2": -2.85, "RPBE": -0.92}, "agreement": "The slab's 2 methods with dispersion agree on the sign, and span 0.33 eV, or 10% of r²SCAN+rVV10's value. RPBE, without dispersion, has the same sign as r²SCAN+rVV10.", "zero_point_term_to_add_eV": {"r²SCAN+rVV10": 0.01}}, {"quantity": "reaction energy to the lowest product found", "definition": "The same equation's energy, to the lowest product of a separate search over sites and conformers, which a learned potential proposed and DFT relaxed. No path to that product was calculated. This case's series take this value. Its route or site, before it relaxed: with only the ligand brought to a Mo atom bonded to ten Mo. In it Hf65 is bonded to Cl68, Cl69, Cl67, Mo55, Mo60, Mo59 and Mo56; Cl66 is bonded to Mo56, Mo53 and Mo52.", "eV": {"r²SCAN+rVV10": -3.23, "rev-vdW-DF2": -2.9, "RPBE": -1.31}, "agreement": "The slab's 2 methods with dispersion agree on the sign, and span 0.33 eV, or 10% of r²SCAN+rVV10's value. RPBE, without dispersion, has the same sign as r²SCAN+rVV10."}], "rate_constants": {"about": "log₁₀ of rates in s⁻¹ over one saddle at one site, by harmonic transition-state theory. Each takes its method's energies, and r²SCAN+rVV10's quantum vibrations of the atoms that the zero-point terms cover, with those under 50 cm⁻¹ raised to that. The spread is that of the methods with dispersion. It isn't the whole error, since tunnelling, other paths, anharmonic motion and the other atoms' entropy are left out. None is given where a barrier is too low for the theory, or from a molecule that the method binds by under 3kT. They haven't been checked against measurements, and aren't rates of growth or etching.", "tables": [{"of": "From the path's start over the saddle. The molecule can desorb instead, so this doesn't rank gases by how readily they react.", "rates": [{"celsius": 100, "log10_per_second": {"r²SCAN+rVV10": 11.6, "rev-vdW-DF2": null, "RPBE": 11.3}}, {"celsius": 200, "log10_per_second": {"r²SCAN+rVV10": 11.8, "rev-vdW-DF2": null, "RPBE": 11.5}}, {"celsius": 300, "log10_per_second": {"r²SCAN+rVV10": 11.8, "rev-vdW-DF2": null, "RPBE": 11.6}}, {"celsius": 400, "log10_per_second": {"r²SCAN+rVV10": 11.9, "rev-vdW-DF2": null, "RPBE": 11.7}}]}]}, "notes": ["In the potential, 5 of the 38 paths that were found reached the product with no saddle."], "states": {"about": "All of these are r²SCAN+rVV10's, unless a key names another method. An atom's number is its place in the cell, and a bonded neighbour is any atom within about 1.3 times the sum of the covalent radii, which at a saddle can be a mere contact. Energies count from the surface before the step, with any arriving gas far away. An imaginary wavenumber is from DFT's curvature along a direction that the optimiser's model gave, so its size is a lower limit. Where a molecule has no bound empty level, its LUMO is a state of its box. A d band's centre is taken from 10 eV below the Fermi level to 5 eV above. The dipole is the whole cell's, and is positive where its positive end is on top.", "in_order": [{"state": "the surface before the step", "is": "a minimum", "bonded_neighbours_Å": {"Mo52": "10 Mo at 2.65 to 3.14", "Mo64": "10 Mo at 2.65 to 3.15"}, "bader_charges_e": {"Mo52": -0.07, "Mo64": -0.07}, "work_function_eV": 4.74, "d_band_centres_from_the_fermi_level_eV": {"Mo52": -0.34, "Mo64": -0.34}, "dipole_e_Å": 0.08}, {"state": "the arriving gas", "is": "a molecule of HfCl₄", "lengths_Å": {"Hf65–Cl67": 2.3}, "bonded_neighbours_Å": {"Hf65": "Cl69 2.30, Cl66 2.30, Cl68 2.30, Cl67 2.30", "Cl67": "Hf65 2.30"}, "bader_charges_e": {"Hf65": 2.39, "Cl67": -0.6}, "homo_lumo_gap_eV": {"r²SCAN+rVV10": 5.88}}, {"state": "the path's start", "is": "a minimum", "energy_eV": -3.23, "lengths_Å": {"Hf65–Cl67": 2.71, "Hf65–Mo52": 2.72, "Cl67–Mo64": 2.7}, "bonded_neighbours_Å": {"Mo52": "Cl67 2.57, 10 Mo at 2.62 to 3.23, Hf65 2.72", "Mo64": "10 Mo at 2.67 to 3.17, Cl67 2.70", "Hf65": "Cl69 2.47, Cl68 2.49, Cl66 2.49, Cl67 2.71, Mo52 2.72, Mo53 2.81, Mo49 3.04, Mo56 3.10", "Cl67": "Mo52 2.57, Mo64 2.70, Mo63 2.95, Hf65 2.71"}, "bader_charges_e": {"Mo52": -0.02, "Mo64": 0.08, "Hf65": 1.7, "Cl67": -0.69, "sum over the atoms from the gas": -1.01}, "work_function_eV": 4.31, "dipole_e_Å": 0.32, "other_bonds_since_the_reactants": "Mo49–Hf65, Mo49–Cl66, Mo52–Cl67, Mo53–Hf65, Mo53–Cl68, Mo56–Hf65, Mo56–Cl69 and Mo63–Cl67 formed"}, {"state": "the saddle", "is": "a saddle", "energy_eV": -3.18, "lengths_Å": {"Hf65–Cl67": 3.18, "Hf65–Mo52": 2.76, "Cl67–Mo64": 2.56}, "imaginary_wavenumber_per_cm": 20, "bonded_neighbours_Å": {"Mo52": "Cl67 2.56, 10 Mo at 2.66 to 3.22, Hf65 2.76", "Mo64": "Cl67 2.56, 10 Mo at 2.67 to 3.17", "Hf65": "Cl66 2.44, Cl69 2.46, Cl68 2.55, Mo53 2.73, Mo52 2.76, Mo56 3.02, Mo49 3.10", "Cl67": "Mo64 2.56, Mo52 2.56, Mo63 2.64"}, "bader_charges_e": {"Mo52": -0.01, "Mo64": 0.11, "Hf65": 1.64, "Cl67": -0.68, "sum over the atoms from the gas": -1.08}, "work_function_eV": 4.25, "dipole_e_Å": 0.36, "other_bonds_since_the_reactants": "Mo49–Hf65, Mo49–Cl66, Mo53–Hf65, Mo53–Cl68, Mo56–Hf65, Mo56–Cl69, Mo57–Cl68 and Mo63–Cl67 formed"}, {"state": "the path's end", "is": "a minimum", "energy_eV": -3.18, "lengths_Å": {"Hf65–Cl67": 3.27, "Hf65–Mo52": 2.78, "Cl67–Mo64": 2.54}, "bonded_neighbours_Å": {"Mo52": "Cl67 2.57, 10 Mo at 2.67 to 3.22, Hf65 2.78", "Mo64": "Cl67 2.54, 10 Mo at 2.66 to 3.17", "Hf65": "Cl66 2.44, Cl69 2.46, Cl68 2.57, Mo53 2.71, Mo52 2.78, Mo56 3.01, Mo49 3.10", "Cl67": "Mo64 2.54, Mo52 2.57, Mo63 2.61"}, "bader_charges_e": {"Mo52": 0.0, "Mo64": 0.12, "Hf65": 1.63, "Cl67": -0.67, "sum over the atoms from the gas": -1.1}, "work_function_eV": 4.24, "dipole_e_Å": 0.36, "other_bonds_since_the_reactants": "Mo49–Hf65, Mo49–Cl66, Mo52–Cl67, Mo53–Hf65, Mo53–Cl68, Mo56–Hf65, Mo56–Cl69, Mo57–Cl68 and 1 more formed"}]}, "structures": {"about": "Positions in Å of the reacting groups and the atoms that hold them, with the vacuum along +z. The slab is periodic in its plane, so two bonded atoms may be printed a cell apart. The minima and saddles are r²SCAN+rVV10's.", "the path's start": "Mo49 3.65 5.15 12.66; Mo52 4.51 2.52 12.55; Mo53 6.38 5.16 12.66; Mo56 7.19 2.57 12.73; Mo57 9.12 5.11 12.59; Mo63 2.74 -0.01 12.57; Mo64 1.77 2.60 12.63; Hf65 5.27 3.77 14.84; Cl66 3.31 5.27 15.21; Cl67 3.31 1.91 14.74; Cl68 6.74 5.76 15.11; Cl69 7.17 2.28 15.33", "the saddle": "Mo49 3.66 5.14 12.71; Mo52 4.53 2.54 12.57; Mo53 6.38 5.18 12.59; Mo56 7.21 2.52 12.67; Mo57 9.10 5.10 12.65; Mo63 2.76 0.01 12.60; Mo64 1.75 2.61 12.63; Hf65 5.53 3.82 14.81; Cl66 3.54 5.14 15.34; Cl67 3.16 1.72 14.58; Cl68 7.39 5.56 14.92; Cl69 7.28 2.16 15.28", "the path's end": "Mo49 3.66 5.14 12.72; Mo52 4.54 2.55 12.59; Mo53 6.38 5.18 12.58; Mo56 7.21 2.52 12.67; Mo57 9.11 5.10 12.65; Mo63 2.76 0.01 12.60; Mo64 1.75 2.61 12.63; Hf65 5.57 3.86 14.81; Cl66 3.56 5.13 15.36; Cl67 3.13 1.70 14.56; Cl68 7.49 5.57 14.87; Cl69 7.31 2.19 15.29"}, "run_times": ["search for the step's paths with the learned potential PET-MAD and D3(BJ) (69 atoms): 1,330 s on 16 vCPUs (Intel Xeon).", "first guesses at the step's saddles with the learned potential PET-MAD and D3(BJ) (69 atoms): 135 s on 16 vCPUs (AMD EPYC).", "searches for saddles and their ends with a learned potential, and not DFT, 3 runs (69 atoms): 19 to 104 s each on one shared H100.", "turning groups about their bonds, with no energies: 2 s on 4 vCPUs (AMD EPYC).", "relaxations with a learned potential, and not DFT, 2 runs (69 atoms): 38 to 61 s each on one shared H100.", "checks of the proposed structures with the learned potential PET-MAD and D3(BJ), 2 runs (69 atoms): 15 to 75 s each on 8 vCPUs (AMD EPYC).", "r²SCAN+rVV10 relaxation in our DFT code, with the learned potential PET-MAD choosing the steps, 9 runs (64 to 69 atoms): 112 to 413 s each on 16 vCPUs (AMD EPYC).", "r²SCAN+rVV10 single point in our DFT code, with a search for lower electronic states, 12 runs (64 to 69 atoms): 609 to 1,004 s each on 16 vCPUs (AMD EPYC).", "r²SCAN+rVV10 relaxation of a molecule in our DFT code, with the learned potential PET-MAD choosing the steps (5 atoms): 16 s on 8 vCPUs (AMD EPYC).", "r²SCAN+rVV10 single point of a molecule in our DFT code, with a search for lower electronic states (5 atoms): 28 s on 8 vCPUs (AMD EPYC).", "r²SCAN+rVV10 search for saddles and their ends in our DFT code, with the learned potential PET-MAD choosing the steps (69 atoms): 8,336 s on 16 vCPUs (AMD EPYC).", "search for the lowest product with the learned potential PET-MAD and D3(BJ) (69 atoms): 226 s on 16 vCPUs (AMD EPYC).", "rev-vdW-DF2 single point in our DFT code, with a search for lower electronic states, 2 runs (64 to 69 atoms): 363 to 536 s each on 16 vCPUs (AMD EPYC, Intel Xeon).", "RPBE single point in our DFT code, with a search for lower electronic states, 2 runs (64 to 69 atoms): 358 to 387 s each on 16 vCPUs (AMD EPYC).", "rev-vdW-DF2 single point of a molecule in our DFT code, with a search for lower electronic states (5 atoms): 20 s on 8 vCPUs (AMD EPYC).", "RPBE single point of a molecule in our DFT code, with a search for lower electronic states (5 atoms): 10 s on 8 vCPUs (AMD EPYC).", "rev-vdW-DF2 single points on 3 structures in our DFT code, with a search for lower electronic states (69 atoms): 1,237 s on 16 vCPUs (AMD EPYC).", "RPBE single points on 3 structures in our DFT code, with a search for lower electronic states (69 atoms): 1,203 s on 16 vCPUs (AMD EPYC).", "r²SCAN+rVV10 force constants by finite differences in our DFT code, 4 runs (64 to 69 atoms): 453 to 2,134 s each on 16 vCPUs (AMD EPYC, Intel Xeon).", "r²SCAN+rVV10 force constants by finite differences in our DFT code (5 atoms): 83 s on 8 vCPUs (AMD EPYC)."]}